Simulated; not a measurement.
{"formula": "RbH", "space_group": "Fm-3m", "property": "relaxed structure and ground state", "method": {"name": "r²SCAN", "program": "dft", "in_general": "The crystal is relaxed with density functional theory in a plane-wave PAW code, using r²SCAN, a meta-GGA functional, with spin. DFT starts from a learned potential's guess (PET-MAD or PET-OMat) where that lies near the starting structure, and from the starting structure too where the guess goes far. A few collinear magnetic orders are tried wherever a moment survives, and the relaxation keeps the starting symmetry unless such an order lowers it. All this is at 0 K, for perfectly ordered crystals, without zero-point energy, spin–orbit coupling, a Hubbard U or long-range dispersion forces."}, "structure": {"cell": {"a": 6.005}, "sites": [["Rb", "4a", 0, 0, 0], ["H", "4b", 0.5, 0.5, 0.5]], "relaxed_in": "r²SCAN", "starting_structure": "a measured one, of the deuterated compound, from the Crystallography Open Database", "before_relaxation": {"space_group": "Fm-3m", "cell": {"a": 6.026}, "sites": [["Rb", "4a", 0, 0, 0], ["H", "4b", 0.5, 0.5, 0.5]]}}, "values": {"volume_Å3_per_atom": 27.06, "density_g_per_cm3": 2.65, "formation_energy_eV_per_atom": -0.257, "cohesive_energy_eV_per_atom": 1.8, "band_gap_eV": 3.32, "least_direct_gap_eV": 3.32, "magnetic_order": "none"}, "measured": ["Measured at 298 K: a = 6.026 Å (Fahlquist et al., Journal of the American Chemical Society, 2011; COD 4106785). That crystal had deuterium in place of hydrogen. The relaxed volume is 1.0% smaller."], "notes_on_the_results": {"notes": ["Relaxed RbH: space group Fm-3m, 2 atoms in the primitive cell, 27.06 Å³ per atom, 2.65 g/cm³", "Neighbours: Rb has 6 H at 3.00 Å [RbH₆ octahedron]. H has 6 Rb at 3.00 Å.", "Formation energy: −0.257 eV per atom, from bcc Rb (space group Im-3m) and H₂ molecules.", "Cohesive energy: 1.80 eV per atom, from free atoms. The elements' own are Rb 0.75, H 2.34.", "Magnetism: no moments survive from a start with parallel spins.", "Band gap (r²SCAN): 3.32 eV, direct, at L."]}, "run_times": {"this_calculation": ["r²SCAN single point (2 atoms, 6×6×6 k-mesh, spin-polarised): 2 s on 4 vCPUs (AMD EPYC 9R45).", "r²SCAN relaxation, 2 runs (2 atoms): 3 s (6×6×6 k-mesh, 5 steps) and 9 s (9×9×9 k-mesh, 2 steps) on 4 vCPUs (AMD EPYC).", "r²SCAN single point with band energies, 2 runs (2 atoms, 6×6×6 k-mesh): 2 s (bands at 3 k-points) and 3 s (bands at 47 k-points) on 4 vCPUs (Intel Xeon 6975P-C).", "Together these used 76 vCPU-seconds."]}}